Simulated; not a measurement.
{"formula": "Ag2Te3S", "space_group": "Cc", "property": "surface energy and work function", "of": {"face": "(0 0 1)", "terminations": ["half a plane of Te, with Te at 0.13 Å and S at 0.41 Å beneath it as cut", "half a plane of Te, with Ag at 1.82 Å beneath it as cut"]}, "method": {"name": "r²SCAN+rVV10 on a slab", "program": "dft", "known_error": "In our r²SCAN tests, work functions were 0.2 eV too low on average and up to 0.7 (37 faces of 16 crystals), and five elements' mean surface energies within 21% of measurement; compounds' are untested."}, "notes": ["The surface stress is rough: in our test on one face of a metal, it went from 0.8 to 1.9 N/m with the mesh and the thickness.", "The cut leaves half of one plane on each side, and a face that ends in a whole plane can have very different values.", "The slab's two sides differ, so its energy and stress are their means, and any pair of numbers is in the order of the terminations.", "The slab is bare and stoichiometric. A learned potential (PET-OMat) chose its cut and starting positions, from which r²SCAN+rVV10 relaxed it, with its middle held. A reconstruction may have been missed, and no other thickness was tried.", "The values leave out spin–orbit coupling.", "The remaining notes are on the crystal's structure and ground state.", "r²SCAN+rVV10 puts Cu's and Ag's filled d levels too high, so such a compound's gap is typically 0.6 to 1.1 eV too narrow, and can close."], "caution": "Some of these results are doubtful; see the notes after them.", "values": {"mean_surface_energy_J_per_m2": 0.45, "work_function_eV": [5.48, 4.66], "mean_tensile_surface_stress_averaged_over_directions_N_per_m": 0.2, "outer_atoms_move_out_from_slab_middle_A": [{"Te": -0.07}, {"Te": 0.0}]}, "structure": {"cell": {"a": 7.32, "b": 12.256, "c": 8.227, "beta": 122.02}, "sites": [["Ag", "4a", 0, 0.0078, 0], ["Ag", "4a", -0.0483, 0.34, 0.4839], ["Te", "4a", 0.4309, 0.3541, 0.2042], ["Te", "4a", 0.4284, 0.3169, 0.723], ["Te", "4a", 0.4632, 0.1508, 0.4978], ["S", "4a", 0.4258, 0.0025, 0.1638]], "relaxed_in": "r²SCAN+rVV10", "starting_structure": "a calculated one from the Open Quantum Materials Database", "slab": {"atoms": 48, "thickness_A": 14.0, "surface_cell": {"a": 7.14, "b": 12.57, "gamma": 91.7}}}, "ground_state": {"method": "r²SCAN+rVV10", "program": "dft", "energy_above_hull_meV_per_atom": 50, "magnetic_order": "none"}, "notes_on_the_results": {"notes": ["Relaxing moves Ag atoms by up to 1.6 Å, so the values are of a face that has rearranged, and may no longer end as it was cut.", "The cut breaks 8.9 Ag–Te (2.78 to 3.25 Å) and 1.1 Te–Te (2.85 Å) bonds per nm², besides 3.3 Te–Te (3.35 to 3.39 Å) and 2.2 Ag–S (3.23 Å) contacts, for the two new faces together.", "Another cut of this face gives 0.46 J/m², as the mean of its two sides.", "The remaining notes are on the crystal's structure and ground state.", "The crystal's relaxation moved far from the starting structure."]}, "run_times": {"this_property": ["The learned potential PET-OMat, first guess at the structure, which DFT may not use (12 atoms): 12 s on 4 vCPUs (Intel Xeon).", "The learned potential PET-OMat, screening and relaxations of candidate slabs, 3 runs (at most 128 atoms): from 1.9 min (1 face) to 14 min (17 faces) on 16 vCPUs (AMD EPYC), summing to 20 min.", "r²SCAN+rVV10 relaxation in a fixed cell, 6 runs (cell with vacuum): from 2.6 min (48 atoms, 15 k-points, 9 steps) to 32 min (96 atoms, 9 k-points, 22 steps) on 16 vCPUs (Intel Xeon), summing to 68 min.", "r²SCAN+rVV10 single point, 11 runs: from 69 s (12 atoms, 640 k-points) to 16 min (96 atoms, 20 k-points, cell with vacuum) on 16 vCPUs (Intel Xeon), summing to 50 min.", "r²SCAN+rVV10 single point with band energies (48 atoms, 30 k-points, bands at 14 k-points, cell with vacuum): 7.2 min on 16 vCPUs (Intel Xeon).", "Together these used 39 vCPU-hours.", "These runs were for 6 cuts of its faces together."]}}